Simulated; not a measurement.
{"formula": "Y2Zn3", "space_group": "Immm", "property": "orbital make-up of the electronic states", "method": {"name": "r²SCAN, with Löwdin's projections of the states", "program": "our DFT code", "known_error": "In our tests on 61 crystals, our DFT code and VASP agreed within 0.05 eV on a centre and 1 point on a share nine times in ten, but another choice of orbitals often changes a share by 10 to 60% of itself, and typically moves a centre by 0.1 eV, or by 0.3 for an early metal's d and 0.7 for a metal's p."}, "notes": ["Our DFT code projects the states on free atoms' orbitals, made orthogonal by Löwdin's method, and our own script averages over energy, so counts and shares are approximate.", "A shell's centre is the mean energy of the middle 80% of its filled states, over all its element's atoms, and its marks are the means around their 10% and 90% points. Its count includes its share of the bonds, so a formally empty shell has one too.", "In our tests against measurement (in arXiv:1505.05245 and arXiv:2007.11150), r²SCAN put the d states of Zn and Cd 1.6 to 3.2 eV too high.", "Energies are from the Fermi level, and states are counted down to −17 eV. A shell may have gaps between its marks, so its centre is a mean and needn't be a level. Weight in a distant band can pull a mark far out, and the centre too.", "Densities of states are of both spins, and are converged to about 5%, except beside narrow peaks and in dips. Those at the Fermi level are averaged over about 0.1 eV, so beside a steep edge they take in its tail.", "The rest of the states lies in shells that aren't named, such as most elements' outer s, or in no orbital, as between the atoms. Most metals' empty p shells aren't projected on, so their neighbours' counts and shares take in part of that weight.", "The d shell of Y is wide enough to take in part of the neighbours' states, so its weight in the filled states and at the Fermi level can be too high."], "structure": {"cell": {"a": 4.234, "b": 5.465, "c": 9.098}, "sites": [["Y", "4i", 0, 0, 0.298], ["Zn", "2b", 0, 0.5, 0.5], ["Zn", "4g", 0, 0.2628, 0]], "relaxed_in": "r²SCAN", "starting_structure": "a calculated one from the Alexandria database"}, "values": {"filled_shells": {"Y 4d": {"electrons_per_atom": 2.5, "centre_eV": -1.57, "lower_mark_eV": -5.3, "upper_mark_eV": -0.2}, "Zn 3d": {"electrons_per_atom": 9.9, "centre_eV": -7.29, "lower_mark_eV": -7.8, "upper_mark_eV": -6.9}}, "states_at_the_fermi_level_per_eV_per_atom": 0.78, "mean_states_per_eV_per_atom_in_ranges_from_the_fermi_level": {"−1.5 to 0 eV": 0.64, "−0.3 to 0 eV": 0.93, "0 to 0.3 eV": 0.82, "0 to 1.5 eV": 0.7}, "shares_at_the_fermi_level_percent": {"Y 4d": 71, "Zn 3d": 1, "the rest": 28}, "states_at_the_fermi_level_per_eV_per_atom_of_its_element": {"Y 4d": 1.38, "Zn 3d": 0.013}}, "ground_state": {"method": "r²SCAN", "program": "our DFT code", "energy_above_hull_meV_per_atom": 75, "magnetic_order": "none"}, "notes_on_the_results": {"notes": ["Within 1.5 eV of the Fermi level the density of states, per eV and atom and averaged over about 0.1 eV, is highest (1.08) at +0.70 eV. It stays above half of that from −0.47 to +1.08 eV. Within 1.5 eV of the Fermi level it is lowest (0.32) at −1.45 eV.", "The remaining notes are on the crystal's structure and ground state.", "Another structure of this formula, one from Alexandria in space group Cmcm, lies 49 meV per atom below the crystal."]}, "run_times": {"this_property": ["Our DFT code, r²SCAN single point with density of states (5 atoms, 9×9×9 k-mesh, 17×17×17 k-mesh for the density of states): 16 s on 16 vCPUs (Intel Xeon)."]}}